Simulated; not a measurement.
{"formula": "Sc3InC2", "space_group": "P6_3/mmc", "property": "electric field gradients and quadrupole couplings", "method": {"name": "r²SCAN", "program": "dft", "known_error": "In our tests on 74 crystals, none a known magnet or with a U, 83 quadrupole couplings lay typically 10% from the measured ones, but small ones can be far off, and in four salts with nearly degenerate d orbitals Fe's Mössbauer splittings were mostly 1.6 to 3 times too large."}, "notes": ["The gradients are for atoms at rest. Vzz is the tensor's principal value of largest size. A coupling is the size of eQVzz/h, for the isotope's tabulated quadrupole moment Q (Stone, IAEA, INDC(NDS)-0833, 2021). A site's number counts its element's sites in the structure's order.", "Spin–orbit coupling is left out, which can move the gradients at and beside In. In our tests it moved some heavy elements' by next to nothing, and Bi's in Bi₂Se₃ by over half.", "The gradients are those of the magnetic state, whose order, uneven filling of the orbitals or slight distortion can give a site a gradient or an asymmetry that the structure's symmetry forbids. Where it makes a site's atoms differ, the largest is given. An NQR line leaves out the hyperfine field of that order, which would split it.", "The remaining notes are on the crystal's structure and ground state.", "r²SCAN can give a metal moments that are too large, or that the real one lacks, and can choose the wrong order."], "caution": "Some of these results are doubtful; see the notes after them.", "structure": {"cell": {"a": 3.358, "c": 21.155}, "sites": [["Sc", "2a", 0, 0, 0], ["Sc", "4f", "1/3", "2/3", 0.1174], ["In", "2b", 0, 0, 0.25], ["C", "4f", "1/3", "2/3", 0.5685]], "relaxed_in": "r²SCAN", "starting_structure": "a calculated one from the Open Quantum Materials Database"}, "values": {"sites": {"Sc1": {"Vzz_1e21_V_per_m2": -1.58, "asymmetry": 0.16, "isotope": "45Sc", "quadrupole_coupling_size_MHz": 8.38, "highest_NQR_line_MHz": 1.79}, "Sc2": {"Vzz_1e21_V_per_m2": 4.09, "asymmetry": 0.09, "isotope": "45Sc", "quadrupole_coupling_size_MHz": 21.8, "highest_NQR_line_MHz": 4.66}, "In": {"Vzz_1e21_V_per_m2": -11.7, "asymmetry": 0.02, "Vzz_axis": "along c", "isotope": "115In", "quadrupole_coupling_size_MHz": 219, "highest_NQR_line_MHz": 36.4}, "C": {"Vzz_1e21_V_per_m2": 0.81, "asymmetry": 0.1}}}, "ground_state": {"method": "r²SCAN", "program": "dft", "energy_above_hull_meV_per_atom": 80, "magnetic_order": "antiferromagnetic"}, "notes_on_the_results": {"notes": ["At In, a coarser mesh of k-points changes the gradient by 5%.", "By Löwdin's projections, In's p orbital along the axis of Vzz holds 0.87 electrons, and the two across it 0.62 each on average. These counts move charge from anions to cations, so they compare only between sites with like neighbours, and to about 0.03 electron. In our tests such counts followed large changes of a gradient, but not always those of about 10%.", "At Sc1, Sc2 and C, a coarser mesh of k-points may change the gradient by up to a quarter, or by 0.04 × 10²¹ V/m² where it is small.", "The remaining notes are on the crystal's structure and ground state.", "In its magnetic order, a distortion shifts atoms by up to 0.06 Å, which is averaged out in the structure that is given."]}, "run_times": {"this_property": ["r²SCAN single point with electric field gradients, 2 runs (24 atoms, spin-polarised): 56 s (224 k-points) and 91 s (448 k-points) on 16 vCPUs (AMD EPYC).", "r²SCAN single point (24 atoms, 384 k-points, spin-polarised): 2.5 min on 16 vCPUs (Intel Xeon).", "Together these used 80 vCPU-minutes."]}}